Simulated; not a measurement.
{"formula": "La2Ag2O5", "space_group": "C2/m", "property": "pair of antisites", "of": {"defect": "Ag and La on each other's sites", "charge": 0}, "method": {"name": "r²SCAN supercell, relaxed in a fixed cell", "program": "dft", "known_error": "It wasn't checked against measurement; in our tests larger cells changed it by up to 0.52 eV, and may change it by more where the two atoms aren't neighbours or leave their sites."}, "notes": ["Two nearby atoms of unlike elements, from among Ag and La, were exchanged in a supercell of 54 atoms that repeats every 9.3 Å, and all atoms were relaxed in the fixed cell."], "caution": "The crystal's structure or ground state is in some doubt; see the notes after the results.", "structure": {"cell": {"a": 13.17, "b": 4.243, "c": 5.233, "beta": 110.7}, "sites": [["Ag", "4i", 0.1056, 0, 0.4029], ["La", "4i", 0.3811, 0, 0.0996], ["O", "2a", 0, 0, 0], ["O", "4i", 0.1931, 0, 0.8234], ["O", "4i", 0.4089, 0, 0.6221]], "relaxed_in": "r²SCAN", "starting_structure": "a calculated one from the Alexandria database"}, "values": {"energy_to_exchange_two_nearby_atoms_eV": 0.88}, "ground_state": {"method": "r²SCAN", "program": "dft", "energy_above_hull_meV_per_atom": 63, "magnetic_order": "none"}, "notes_on_the_results": {"notes": ["The cheapest pair is Ag–La (3.43 Å), whose exchange takes 0.88 eV.", "The mean distance to the atoms that were nearest to each site goes from 2.11 to 2.41 Å with La on Ag's site (4 O, which end at 2.29 to 2.54 Å) and from 2.53 to 2.59 Å with Ag on La's site (6 O, which end at 2.36 to 3.15 Å). Those atoms are each site's nearest before the swap, and needn't be so afterwards. The distances that shorten by 0.4 Å or more, to under 3.6 Å, are 1 La–La from 4.45 to 3.54 Å, 1 La–O from 3.61 to 2.62 Å, 1 La–O from 3.75 to 2.63 Å, 1 Ag–La from 4.16 to 3.40 Å, 1 La–O from 3.89 to 2.69 Å and 1 La–O from 3.89 to 3.30 Å. One La atom moves by 1.0 Å.", "One La lies 6.0 Å away, about as far as the supercell reaches, yet its bond to one O, which is 4.9 Å from the defect, goes from 2.79 to 2.95 Å. So the distortion may be that of the defect and its copies together, and a lone one's may differ. A learned potential (PET-OMat) gave DFT its first guesses, and found no other low minimum by pushing the atoms around this pair, leaving aside any in which it goes back. Also relaxed: Ag–La (3.32 Å), 0.75 eV higher; Ag–La (3.53 Å), 0.99 eV higher. That comparison is only on the relaxation's coarser k-points.", "The remaining notes are on the crystal's structure and ground state.", "By the formula's charges, there are holes on its Ag or its anions, which r²SCAN may spread too far. So the real crystal may have moments or a gap, as most other salts with such holes do in our calculations."]}, "run_times": {"this_property": ["The learned potential PET-OMat, relaxations of a supercell with an antisite pair (54 atoms, 3 defect positions): 49 s on 16 vCPUs (AMD EPYC).", "r²SCAN relaxation in a fixed cell, 4 runs (54 atoms, 18 k-points): from 52 s (6 steps) to 70 s (10 steps) on 16 vCPUs (AMD EPYC), summing to 3.9 min.", "r²SCAN single point, 8 runs: from 12 s (9 atoms, 1,050 k-points) to 3.4 min (54 atoms, 175 k-points) on 16 vCPUs (AMD EPYC), summing to 11 min.", "r²SCAN single point (9 atoms, 108 k-points): 12 s on 4 vCPUs (AMD EPYC).", "Together these used 4.1 vCPU-hours.", "Its runs, timed or not, include those on the perfect crystal."]}}